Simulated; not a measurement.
{"formula": "Ag2HgSiTeSe3", "space_group": "Cm", "property": "band gap under pressure", "method": {"name": "r²SCAN+rVV10, from cells of slightly less and more volume with the shape and atoms relaxed, at 0 K", "program": "dft", "known_error": "In our tests of r²SCAN on nine mostly stiff crystals without moments, the gap's dE/d ln V was on average 1.0 eV from the measured one and its dE/dP 7 meV per GPa, though a soft crystal's error per GPa can be many times that."}, "notes": ["The remaining notes are on the crystal's structure and ground state.", "The ground state's two gaps alone don't show whether spin–orbit coupling has inverted the bands.", "r²SCAN+rVV10 puts Cu's and Ag's filled d levels too high, so such a compound's gap is typically 0.6 to 1.1 eV too narrow, and can close."], "caution": "Some of these results are doubtful; see the notes after them.", "values": {"gap_slope_with_pressure_meV_per_GPa": 81.8, "gap_slope_with_log_volume_eV": -3.04, "least_direct_gap_slope_with_log_volume_eV": -2.24, "hydrostatic_bulk_modulus_GPa": 37.1}, "structure": {"cell": {"a": 8.509, "b": 8.251, "c": 7.282, "beta": 124.3}, "sites": [["Ag", "4b", 0, 0.2202, 0], ["Hg", "2a", 0.4348, 0, 0.4897], ["Si", "2a", 0.9454, 0, 0.4789], ["Te", "2a", 0.3035, 0, 0.7594], ["Se", "2a", 0.828, 0, 0.6915], ["Se", "4b", 0.3619, 0.2784, 0.2511]], "relaxed_in": "r²SCAN+rVV10", "starting_structure": "a calculated one from the Open Quantum Materials Database"}, "ground_state": {"method": "r²SCAN+rVV10", "program": "dft", "energy_above_hull_meV_per_atom": 51, "band_gap_eV": 0.3, "band_gap_with_spin_orbit_eV": 0.29, "magnetic_order": "none"}, "notes_on_the_results": {"notes": ["With 1% less and more volume (steps of 0.01 in ln V), and the shape and atoms relaxed, the pressure changes by +0.37 and −0.37 GPa, which is a bulk modulus of 37.1 GPa. Each 1% of volume changes a by 0.10%, b by 0.52% and c by 0.38%, and the angles too.", "The r²SCAN+rVV10 gap changes by +32 meV when squeezed and by −29 meV when stretched, so dE/d ln V is −3.04 eV and dE/dP is 81.8 meV per GPa.", "The least direct gap changes by +24 meV when squeezed and by −21 meV when stretched, so its dE/d ln V is −2.24 eV and its dE/dP is 60.3 meV per GPa.", "Spin–orbit coupling may invert the bands, and these values, which leave it out, could then be far off.", "The remaining notes are on the crystal's structure and ground state.", "The crystal's relaxation moved far from the starting structure."]}, "run_times": {"this_property": ["r²SCAN+rVV10 relaxation in a fixed cell, 9 runs (8 atoms, 180 k-points): from 11 s (1 step) to 39 s (6 steps) on 16 vCPUs (AMD EPYC), summing to 3.7 min.", "r²SCAN+rVV10 single point with band energies, 3 runs (8 atoms, 120 k-points, bands at 196 k-points): 16 to 20 s each on 16 vCPUs (AMD EPYC), summing to 53 s.", "Together these used 73 vCPU-minutes."]}}